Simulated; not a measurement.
{"formula": "Ag13Al3", "space_group": "Amm2", "property": "plasma frequency and Fermi velocity", "method": {"name": "r²SCAN", "program": "The DFT code and BoltzTraP2 26.3.1", "known_error": "In our tests on 28 metals, its plasma frequencies missed the measured ones by 13% in the median and were mostly too high, most of all in the magnets Fe and FeSn, at 1.7 and 2.6 times the measured."}, "notes": ["BoltzTraP2 interpolated the bands from 6268 irreducible k-points. The sums over the Fermi surface are at 300 K, without spin–orbit coupling. The plasma frequency is Drude's, unscreened. All electrons are taken to have one mean free path λ, which isn't calculated. Correlations that make electrons heavier are left out."], "structure": {"cell": {"a": 8.147, "b": 8.075, "c": 8.196}, "sites": [["Ag", "2a", 0, 0, 0], ["Ag", "2a", 0, 0, 0.4935], ["Ag", "2b", 0.5, 0, 0.4934], ["Ag", "4c", 0.2543, 0, 0.7453], ["Ag", "4d", 0, 0.2476, 0.2462], ["Ag", "4e", 0.5, 0.2376, 0.2422], ["Ag", "8f", 0.2536, 0.2447, 0.996], ["Al", "2b", 0.5, 0, 0.9875], ["Al", "4c", 0.2463, 0, 0.2493]], "relaxed_in": "r²SCAN", "starting_structure": "a calculated one from the Alexandria database"}, "values": {"plasma_frequency_eV": 6.59, "rms_fermi_velocity_1e5_m_per_s": 10.3, "resistivity_times_mean_free_path_1e-16_ohm_m2": 12.3, "lowest_plasma_frequency_eV": 6.05, "highest_plasma_frequency_eV": 7.31, "resistivity_times_mean_free_path_along_best_axis_1e-16_ohm_m2": 10.5, "resistivity_times_mean_free_path_along_worst_axis_1e-16_ohm_m2": 14.2}, "ground_state": {"method": "r²SCAN", "program": "dft", "energy_above_hull_meV_per_atom": 35, "magnetic_order": "none"}, "notes_on_the_results": {"notes": ["The plasma frequency is 7.31 eV along a, 6.35 along c and 6.05 along b, with a root mean square of 6.59. On their own k-mesh, these sums have 0.26 states per eV and atom at the Fermi level.", "The resistivity times λ is 10.5 × 10⁻¹⁶ Ω m² along a, 12.8 along c and 14.2 along b, with a harmonic mean of 12.3."]}, "run_times": {"this_property": ["r²SCAN single point with band energies, 23 runs (16 atoms, 192 k-points): from 20 s (bands at 55 k-points) to 2.1 min (bands at 696 k-points) on 16 vCPUs, summing to 31 min.", "BoltzTraP2, band interpolation and Boltzmann transport, 5 runs (16 atoms): from 6 s (8 bands, 55 irreducible k-points) to 44 s (7 bands, 2,304 irreducible k-points) on 4 vCPUs (AMD EPYC), summing to 85 s.", "BoltzTraP2, band interpolation and Boltzmann transport (16 atoms, 8 bands, 6,268 irreducible k-points): 2.3 min on 32 vCPUs (AMD EPYC).", "Together these used 9.6 vCPU-hours."]}}